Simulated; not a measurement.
{"formula": "Ca3Ga2", "space_group": "P4/mbm", "property": "plasma frequency and Fermi velocity", "method": {"name": "r²SCAN", "program": "The DFT code and BoltzTraP2 26.3.1", "known_error": "In our tests on 28 metals, its plasma frequencies missed the measured ones by 13% in the median and were mostly too high, most of all in the magnets Fe and FeSn, at 1.7 and 2.6 times the measured."}, "notes": ["BoltzTraP2 interpolated the bands from 483 irreducible k-points. The sums over the Fermi surface are at 300 K, without spin–orbit coupling. The plasma frequency is Drude's, unscreened. All electrons are taken to have one mean free path λ, which isn't calculated. Correlations that make electrons heavier are left out.", "These are the figures of the magnetic order that is given, and can change much with that order."], "structure": {"cell": {"a": 8.27, "c": 4.103}, "sites": [["Ca", "2a", 0, 0, 0], ["Ca", "4h", 0.1742, 0.6742, 0.5], ["Ga", "4g", 0.3846, 0.8846, 0]], "relaxed_in": "r²SCAN", "starting_structure": "a calculated one from the Open Quantum Materials Database"}, "values": {"plasma_frequency_eV": 3.55, "rms_fermi_velocity_1e5_m_per_s": 4.43, "resistivity_times_mean_free_path_1e-16_ohm_m2": 19.4, "lowest_plasma_frequency_eV": 2.35, "highest_plasma_frequency_eV": 5.18, "resistivity_times_mean_free_path_along_best_axis_1e-16_ohm_m2": 10.8, "resistivity_times_mean_free_path_along_worst_axis_1e-16_ohm_m2": 32.2, "spin_polarisation_of_current_percent": 3}, "ground_state": {"method": "r²SCAN", "program": "dft", "energy_above_hull_meV_per_atom": null, "magnetic_order": "ferrimagnetic", "kind_of_order_is_decided_in_this_method": false}, "notes_on_the_results": {"notes": ["The plasma frequency is 2.35 eV in the ab plane and 5.18 along c, with a root mean square of 3.55.", "The resistivity times λ is 32.2 × 10⁻¹⁶ Ω m² in the ab plane and 10.8 along c, with a harmonic mean of 19.4.", "The mean plasma frequency is 2.55 eV for the spin of the positive moments and 2.47 eV for the spin of the negative moments, which add in squares. In these sums the two spins have 0.24 and 0.45 states per eV and atom, with root-mean-square velocities of 5.36 and 3.83 × 10⁵ m/s. With one relaxation time, the current's spin polarisation is 3%, in favour of the spin of the positive moments.", "The remaining notes are on the crystal's structure and ground state.", "The magnetic order is undecided, since the lowest states are too close to rank with confidence. The spin density's absolute value adds up to 0.69 μB per formula unit, and the moments within atomic spheres, without their signs, to 0.11. Before it's relaxed, this state lies 1.2 meV per atom below the one without spin, and 1.2 on a finer k-mesh. DFT often gives a metal weak moments that the real one lacks, so this one's may not be real.", "The lowest antiferromagnetic state lies 0.2 meV per atom above this one, with the full k-points and before either is relaxed.", "The energy above the hull has no value, since the competing phases weren't searched for spins that no one atom holds, which could lower them too. The crystal's state without spin lies at least 49 meV per atom above the hull, by our list of measured and predicted phases in the same method, and perhaps much more. Another structure of this formula, one built by analogy with a form of Eu₃Ga₂, in space group C2/c, lies 40 meV per atom below the crystal's state without spin."]}, "run_times": {"this_property": ["r²SCAN single point with band energies, 6 runs (10 atoms, 324 k-points, spin-polarised): from 2.0 min (bands at 40 k-points) to 11 min (bands at 320 k-points) on 4 vCPUs (Intel Xeon), summing to 24 min.", "r²SCAN single point with band energies (10 atoms, 324 k-points, bands at 483 k-points, spin-polarised): 86 s on 16 vCPUs (Intel Xeon).", "BoltzTraP2, band interpolation and Boltzmann transport, 4 runs (10 atoms, 14 bands): from 4 s (40 irreducible k-points) to 8 s (483 irreducible k-points) on 4 vCPUs (AMD EPYC), summing to 24 s.", "Together these used 2.0 vCPU-hours."]}}